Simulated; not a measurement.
{"formula": "CaGe2", "space_group": "P-3m1", "property": "Seebeck coefficient against doping and temperature", "of": {"carriers": "electrons"}, "method": {"name": "Boltzmann equation at a constant relaxation time, on HSE06's bands with spin–orbit coupling, as our own script fitted them to its levels and r²SCAN's", "program": "The DFT code and BoltzTraP2 26.3.1", "known_error": "In our tests on five undoped semimetals at 300 K, it had the wrong sign in two, and missed the measured coefficients by 8 to 79 μV/K, while it gave another, Fe₂VAl, a false gap of about 1 eV. In later tests with the DFT code on ScAs and WSi₂, whose bands overlap by over 1 eV, it had the right signs, and missed their small coefficients by up to 7 μV/K. Our only test on a doped crystal whose bands overlap by over 0.1 eV in r²SCAN was Cu₃SbSe₄, which is really a semiconductor, and there it missed measured coefficients by up to 370 μV/K. Our checks add no k-points between the lines that a note describes, so a value can occasionally be off by several times what they show, above all where many bands cross near an edge, as in a supercell."}, "notes": ["Each mass is that of one parabolic band with as many electrons and the same conductivity or Seebeck coefficient. Those are of the electrons alone, and count the undoped crystal's own among them.", "The values without an axis are for grains of all orientations side by side.", "While one sign of carrier conducts, the coefficient depends on how the relaxation time changes with energy, and not on its length. The second set of values has scattering in proportion to the density of states, which in doped crystals missed measurements by more, nearly always falling short, and sometimes had the wrong sign. Among undoped semimetals it had the measured sign in CoSi, NbP, NbAs, TaAs and ScAs, but on r²SCAN's bands not in Fe₂VAl.", "Doping only moves the Fermi level in the static crystal's bands, which is crude at 10²¹ per cm³. Phonon drag and polarons are left out, and whether the crystal can be so doped or so heated isn't calculated."], "caution": "Some of these results are doubtful; see the notes after them.", "structure": {"cell": {"a": 3.986, "c": 20.63}, "sites": [["Ca", "2c", 0, 0, 0.1198], ["Ca", "2d", "1/3", "2/3", 0.3733], ["Ge", "2c", 0, 0, 0.2729], ["Ge", "2d", "1/3", "2/3", 0.2198], ["Ge", "2d", "1/3", "2/3", 0.5266], ["Ge", "2d", "1/3", "2/3", 0.9751]], "relaxed_in": "r²SCAN", "starting_structure": "a calculated one from the Open Quantum Materials Database"}, "values": {"net_doping_per_cm3": [1e+18, 1e+19, 1e+20, 1e+21], "seebeck_coefficient_microvolt_per_K": {"300 K": [-26, -25, -23, -24], "600 K": [-47, -47, -47, -47], "900 K": [-59, -60, -63, -69]}, "seebeck_coefficient_with_scattering_by_density_of_states_microvolt_per_K": {"300 K": [17, 17, 20, 18], "600 K": [42, 42, 42, 32], "900 K": [56, 56, 56, 44]}, "seebeck_coefficient_by_axis_microvolt_per_K": {"a": {"300 K": [-32, -31, -30, -33], "600 K": [-58, -58, -60, -64], "900 K": [-77, -77, -82, -91]}, "c": {"300 K": [-17, -17, -12, -4], "600 K": [-30, -30, -27, -8], "900 K": [-29, -29, -29, -15]}}, "conductivity_over_relaxation_time_1e18_per_ohm_m_s": {"300 K": [57, 58, 62, 87], "600 K": [54, 55, 58, 87], "900 K": [53, 54, 57, 86]}, "conductivity_over_relaxation_time_by_axis_1e18_per_ohm_m_s": {"a": {"300 K": [51, 51, 56, 91], "600 K": [50, 50, 54, 92], "900 K": [50, 51, 54, 93]}, "c": {"300 K": [70, 70, 73, 79], "600 K": [64, 64, 67, 77], "900 K": [60, 60, 62, 74]}}, "undoped_seebeck_coefficient_microvolt_per_K": {"300 K": -26, "600 K": -47, "900 K": -59}, "undoped_seebeck_coefficient_with_scattering_by_density_of_states_microvolt_per_K": {"300 K": 17, "600 K": 42, "900 K": 56}, "undoped_seebeck_coefficient_by_axis_microvolt_per_K": {"a": {"300 K": -32, "600 K": -58, "900 K": -77}, "c": {"300 K": -17, "600 K": -30, "900 K": -29}}, "undoped_conductivity_over_relaxation_time_1e18_per_ohm_m_s": {"300 K": 57, "600 K": 54, "900 K": 53}, "undoped_conductivity_over_relaxation_time_by_axis_1e18_per_ohm_m_s": {"a": {"300 K": 51, "600 K": 50, "900 K": 50}, "c": {"300 K": 70, "600 K": 64, "900 K": 60}}, "undoped_carriers_of_each_sign_per_cm3": {"300 K": 2.9e+20, "600 K": 3.1e+20, "900 K": 3.5e+20}, "fermi_level_above_the_conduction_band_bottom_eV": {"300 K": [0.15, 0.15, 0.17, 0.29], "600 K": [0.13, 0.13, 0.15, 0.28], "900 K": [0.1, 0.1, 0.12, 0.26]}, "conductivity_mass_in_electron_masses": {"300 K": [0.32, 0.32, 0.34, 0.55], "600 K": [0.38, 0.38, 0.4, 0.56], "900 K": [0.45, 0.45, 0.46, 0.58]}, "seebeck_mass_in_electron_masses": {"300 K": [0.94, 0.93, 0.92, 1.5], "600 K": [1.1, 1.1, 1.1, 1.5], "900 K": [1.2, 1.3, 1.3, 1.6]}, "highest_power_factor_over_relaxation_time_1e10_W_per_m_K2_s": {"300 K": 5.1, "600 K": 19, "900 K": 41}, "doping_at_that_power_factor_per_cm3": {"300 K": 1e+21, "600 K": 1e+21, "900 K": 1e+21}, "seebeck_coefficient_at_that_power_factor_microvolt_per_K": {"300 K": -24, "600 K": -47, "900 K": -69}, "overlap_of_these_bands_eV": 0.84}, "ground_state": {"method": "r²SCAN", "program": "dft", "energy_above_hull_meV_per_atom": 0, "magnetic_order": "none"}, "notes_on_the_results": {"notes": ["The bands are r²SCAN's, corrected by a fit to HSE06's own levels at 35 k-points. Near the edges the fit misses a point that is left out of it by about 8 meV, on average.", "The bands have an overlap of 0.84 eV, against an overlap of 0.72 eV in r²SCAN with spin–orbit coupling. A narrow gap or an overlap can change much with the method, and these results with it.", "The sums count the calculated bands' states within 1.2 eV of the band edges, with BoltzTraP2's limit on the Fermi function's argument (fd._FD_XMAX) set to 60. For the second set, our script finds the mean squared velocity at each energy in bins of 0.005 meV, on up to eight randomly shifted k-meshes.", "BoltzTraP2 interpolated the bands from 2,103 k-points that symmetry leaves distinct, and misses further points in and around the overlap by about 1 meV. The crystal's lattice planes lie up to 20.6 Å apart, so each k-point near a band edge was put on a line of 16 across the zone, at right angles to those planes. As a check, the sums were repeated with lines of half as many, and with a Fourier series that is smoother from one line to the next, and on a coarser mesh of the interpolated bands, each time with other random shifts. That changes the given tables of Seebeck coefficients and conductivities by 3% or less, with a coefficient's size taken as at least 86 μV/K and at most 500.", "If the real crystal has a gap, even HSE06 may leave it too narrow or closed, since the structure was relaxed without one, which can move the bonds that set it.", "The undoped crystal's own electrons and holes change the coefficient by 10 μV/K or more up to 10²¹ per cm³ at 300 K, up to 10²¹ at 600 K and up to 10²¹ at 900 K, and the second set's often at heavier doping and lower temperature too. Those values hang on the overlap, and on giving electrons and holes the same relaxation time.", "The undoped values hang on the overlap, and the coefficient above all on the assumption that electrons and holes have the same relaxation time. At 300, 600 and 900 K the two sets disagree even in its sign, so the bands alone don't settle it.", "The highest power factor is sought among the dopings of 10¹⁷ to 10²¹ per cm³ that give the coefficient the carriers' own sign, and leave the Fermi level within 0.5 eV of the overlap. At 300, 600 and 900 K it is still rising at one of those limits. At 300, 600 and 900 K its coefficient is under 100 μV/K in size, so the carriers' own conduction of heat would leave a poor thermoelectric."]}, "run_times": {"this_property": ["r²SCAN+SOC single point with band energies, 13 runs (12 atoms, 225 k-points): from 13 s (bands at 6 k-points) to 1.9 min (bands at 80 k-points) on 16 vCPUs, summing to 10 min.", "Gaussian-process model of a hybrid's correction to the bands, 3 runs: 2 s each on 4 vCPUs (AMD EPYC), summing to 6 s.", "HSE06+SOC single point with band energies, 4 runs (12 atoms, 25 k-points, light settings): from 1.9 min (bands at 6 k-points) to 2.9 min (bands at 9 k-points) on 32 vCPUs (Intel Xeon), summing to 8.9 min.", "r²SCAN+SOC single point with band energies, 16 runs (12 atoms, 225 k-points): from 47 s to 2.6 min (both of those: bands at 90 k-points) on 16 vCPUs (Intel Xeon), summing to 21 min.", "BoltzTraP2, band interpolation and Boltzmann transport, 4 runs (12 atoms, 17 bands): from 1.8 min (1,531 irreducible k-points) to 4.0 min (2,103 irreducible k-points) on 4 vCPUs (AMD EPYC), summing to 10 min.", "Together these used 14 vCPU-hours."]}}